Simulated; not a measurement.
{"formula": "LiTaO3", "space_group": "Pnma", "property": "core-level shift in X-ray photoemission", "of": {"line": "Li 1s", "reference": "lithium, in space group 229"}, "method": {"name": "r²SCAN without spin–orbit coupling, with a core electron taken out of one atom in a supercell of 80 atoms, and the valence electrons relaxed (ΔSCF). Our own script subtracts the reference crystal's result", "program": "VASP 6.6.1, with our DFT code and pydefect 0.10.1 for a charged supercell's images", "known_error": "In our tests on 16 lines of oxides with a gap, 11 shifts were 0.4 to 1.5 eV above the measured ones, by 1.1 on average, and the others, which were Ti's and those of the narrow-gap Bi₂O₂Se, were up to 0.8 below them."}, "notes": ["The hole leaves the supercell charged. The screening part includes a correction of +0.49 eV for its periodic images, with the electrons' permittivity of 3.5 to 5.4 that our DFT code gives in r²SCAN.", "Counted from the valence band's top, as the known error's measurements of such crystals are too, a shift tells as much of that top as of the atom's charge. Counted from the Fermi level, as most spectra are, the line would lie higher by up to that top's real distance from the conduction band. The top is r²SCAN's, whose error differs between kinds of state, so a small shift between two crystals with unlike tops may be the functional's.", "A positive shift is a higher binding energy than the reference's. The initial-state part is from the level's depth in the ground state, and the screening part is positive where the hole is screened less well than in the reference. Satellites, vibrations and surfaces are left out.", "The level's depth is from the crystal's own cell, and the screening part from two runs of the supercell with the same settings, with the hole and without. There the hole's atom is a species of its own, and the others may have softer PAW files.", "The reference was calculated at its measured structure.", "The remaining notes are on the crystal's structure and ground state.", "In a wide-gap oxide of Ti, V, Nb, Ta, Mo or W, the gap in r²SCAN is typically 0 to 15% below the measured edge of absorption, by our tests."], "values": {"binding_energy_from_the_valence_band_top_eV": 52.39, "binding_energy_shift_eV": -2.31, "initial_state_part_eV": -4.5, "screening_part_eV": 2.19, "counted_from": "the valence band's top", "reference_counted_from": "the Fermi level"}, "structure": {"cell": {"a": 5.076, "b": 8.499, "c": 4.702}, "sites": [["Li", "4a", 0, 0, 0], ["Ta", "4c", 0.0564, 0.25, 0.4431], ["O", "4c", 0.3917, 0.25, 0.6924], ["O", "8d", 0.2022, 0.6023, 0.7068]], "relaxed_in": "r²SCAN", "starting_structure": "a calculated one from the Materials Project"}, "ground_state": {"method": "r²SCAN", "program": "our DFT code", "energy_above_hull_meV_per_atom": 111, "magnetic_order": "none"}, "notes_on_the_results": {"notes": ["The remaining notes are on the crystal's structure and ground state.", "The crystal lies 111 meV per atom above another structure of this formula, a measured one (COD 2101846) in space group R3c."]}, "run_times": {"this_property": ["Our DFT code, r²SCAN DFPT permittivity and Born charges with their ground state (20 atoms, 48 k-points, further k-points of its own for the field's response): 10 s on 16 vCPUs (AMD EPYC).", "pydefect, image-charge correction: 1 s on 4 vCPUs (AMD EPYC).", "Its runs, timed or not, include those on its reference."]}}